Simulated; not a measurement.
{"formula": "HfPt5Ge", "space_group": "P4/mmm", "property": "optical response and colour of a metal", "method": {"name": "r²SCAN", "program": "dft", "known_error": "In our tests on 21 metals, its reflectance near 633 nm missed the measured one by 4 percentage points in the median, but by 19 to 28 in copper, TiN and AuAl₂, and in an earlier test by 38 in VN."}, "notes": ["The spectrum is that of independent particles, without local fields or spin–orbit coupling. The free electrons' damping isn't calculated, but taken as 0.1 eV. The transitions between bands are smeared by 0.1 eV, and their lifetimes, which would smooth peaks and dips, are left out.", "A reflectance is a flat surface's at normal incidence, and the colour is that of its mirror reflection in daylight. They and ε are means over polarisations. The film is free-standing and has that mean ε, and the sunlight is AM1.5G. The sphere is far smaller than the wavelength, and a value for a range is a mean over photon energy.", "The lowest plasmon is taken as the first energy at which ε₁ rises through zero with an ε₂ under 2, or under 5 if that zero is sharp. The strongest peak of energy loss can lie far higher. Over 8 eV ε₁ often grazes zero, so the plasmon can be many eV wide, and another zero could have counted. Its energy hasn't been tested against measurement."], "values": {"unscreened_plasma_energy_of_free_electrons_eV": 2.92, "least_unscreened_plasma_energy_over_polarisations_eV": 2.84, "polarisation_of_plasmon_and_onset": "none, as they are those of the mean ε", "lowest_plasmon_eV": 22.45, "interband_onset_eV": null, "reflectance_percent": {"450 nm": 65, "550 nm": 59, "633 nm": 60, "650 nm": 60}, "permittivity_at_633_nm": {"ε1": 19, "ε2": 39}, "interband_ε2": {"0.5 eV": 8.6, "0.75 eV": 14, "1 eV": 15, "1.25 eV": 17, "1.5 eV": 21, "2 eV": 38, "3 eV": 22, "5 eV": 9.9}, "colour_CIELAB": {"L*": 81, "a*": 2, "b*": -4, "C*": 4}, "sunlight_absorbed_by_an_opaque_piece_percent": 44, "daylight_through_a_10_nm_film_percent": 11, "width_of_hyperbolic_range_eV": 0.0, "absorption_of_a_small_sphere_in_water_um2_per_um3": {"400 to 700 nm": 7.6, "700 to 1350 nm": 2.0}, "mean_interband_ε2_from_800_to_2500_nm": 15}, "structure": {"cell": {"a": 4.029, "c": 7.017}, "sites": [["Hf", "1a", 0, 0, 0], ["Pt", "1c", 0.5, 0.5, 0], ["Pt", "4i", 0, 0.5, 0.2807], ["Ge", "1d", 0.5, 0.5, 0.5]], "relaxed_in": "r²SCAN", "starting_structure": "a guess, made by putting other elements into another crystal's structure, and relaxing or resizing it with learned potentials"}, "ground_state": {"method": "r²SCAN", "program": "dft", "energy_above_hull_meV_per_atom": 0, "magnetic_order": "none"}, "notes_on_the_results": {"notes": ["The free electrons' plasma energy is 2.92 eV (2.8 across c and 3.1 along c). The mean ε₁ first rises through zero at 0.46 eV, but with an ε₂ of 16 that is too damped to count as a plasmon. The lowest zero that is sharp, or has little loss, is the plasmon at 22.45 eV.", "Up to 8 eV, the mean ε₂ of the transitions between bands has a local peak of 39 at 2.0 eV. It is already over 1 at 0.3 eV, the lowest energy that is looked at, so no onset is given. A clear window, in which it stays under 1 just above the plasmon, is looked for only where the plasmon lies under 5 eV.", "At 633 nm, depending on the polarisation, it reflects 58% across c and 63% along c, a contrast of 5 points.", "The absorption of a small sphere of it in water has no strong, clear peak between 0.5 and 5 eV, but rises to 51 μm² per μm³ by 5 eV. The sphere's plasmon needs ε₁ near −3.5 and a small ε₂.", "From 4.71 eV to 5.17 eV, ε₁ is negative for one polarisation and positive for another, and that is the widest of several such stretches. But to count as hyperbolic it has to be larger in size than ε₂ in both, and no such range is 0.05 eV wide. Within that stretch it comes nearest at 4.88 eV, where ε is −2.9 + 11i across c and 1.1 + 9.1i along c."]}, "run_times": {"this_property": ["r²SCAN single point with independent-particle optics (7 atoms, 512 k-points, 65 empty bands, k·p interpolation between the k-points): 14 min on 4 vCPUs (AMD EPYC)."]}}